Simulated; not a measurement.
{"formula": "Ca3GeO", "space_group": "Pm-3m", "property": "point defect", "of": {"defect": "interstitial H"}, "method": {"name": "HSE06 supercell at one k-point, with the atoms held where r²SCAN left them after a search in PBEsol, and corrected for its size", "program": "VASP 6.6.1, with our DFT code for the band gap and the permittivities, our DFT code for the step to the valence-band top, and pydefect 0.10.1 for the correction", "known_error": "Hydrogen's levels were 0.09 eV from measured ones on average in eight semiconductors. Any check of this hybrid's levels against measurement, here or in the notes, used r²SCAN's step from the supercell's highest filled level to the valence-band top. None was repeated with the hybrid's own step, which is used here. That step is calculated in our DFT code, and is taken to be the same in VASP."}, "notes": ["Charges from +1 to −1 were calculated, in a supercell of 50 atoms whose images lie 10.5 Å apart. There, at one mean-value k-point, away from Γ, VASP relaxed twelve defect structures with PBEsol, and then, with r²SCAN, the best at each charge that the defect held. A relaxation stops, often at its first step in the second functional, once it is predicted to gain under 4 meV more in the first or 8 meV in the second, and that gain is counted. One that runs out of steps may have up to 50 meV left. The size correction (after Kumagai and Oba) uses a static permittivity of 31, from our DFT code's perturbation theory with r²SCAN. That functional gives this crystal a direct gap of only 0.24 eV, so the permittivity is a rough one, from a coarse k-mesh that avoids the points of high symmetry.", "Only its likeliest places were calculated, so a lower one may have been missed. Only the nearest neighbours are listed, so longer bonds may be left out.", "The remaining notes are on the crystal's structure and ground state.", "A measured crystal that otherwise matches it is reported with a distortion to a lower symmetry, which the calculated one lacks."], "caution": "Some of these results are doubtful; see the notes after them.", "values": {"host_band_gap_eV": 0.49, "stable_charges": [1, -1], "further_charges_may_be_stable": true, "transition_levels": [{"charges": "+1/-1", "above_valence_band_eV": 0.41, "below_conduction_band_eV": 0.07}]}, "structure": {"cell": {"a": 4.705}, "sites": [["Ca", "3c", 0, 0.5, 0.5], ["Ge", "1a", 0, 0, 0], ["O", "1b", 0.5, 0.5, 0.5]], "relaxed_in": "r²SCAN", "starting_structure": "a calculated one from the Materials Project"}, "ground_state": {"method": "r²SCAN", "program": "our DFT code", "energy_above_hull_meV_per_atom": 0, "magnetic_order": "none"}, "notes_on_the_results": {"notes": ["VASP then ran HSE06 on three of the defect's structures and on the perfect cell, with the atoms held. Those are the states that were stable in r²SCAN or might become so, and the hybrid hasn't tested any other charge. The valence-band top is the perfect cell's highest level, moved by HSE06's own step from its k-point to the true top, and the gap of 0.5 eV is HSE06's by our DFT code. The step from the perfect cell's highest filled level to the valence-band top is 0.68 eV, by two HSE06 runs in our DFT code on r²SCAN's structures: the perfect supercell at its one k-point, and the crystal's own cell on a k-mesh. Having only one k-point shifts that level, usually downwards through the exact exchange, and counting the step from it cancels that error.", "As the Fermi level rises through the gap, the defect's charge goes from +1 to −1. (+1/−1) lies 0.41 eV above the valence-band top and 0.07 eV below the conduction-band bottom. It takes more than one electron at once, but there the charge 0 lies 0.07 eV higher by a hydrogen-like estimate, so near that a negative U isn't shown.", "Counting from the valence-band top, the study from r²SCAN's energies, in the same gap, has (+1/−1) at 0.35 eV.", "At a charge of +1, it has 1 Ge at 1.69 Å. At a charge of −1, it has 4 Ca at 2.23 to 2.27 Å and 2 Ge at 2.65 Å.", "The level (+1/−1) lies so near the conduction-band bottom that the charge −1 may not be stable.", "Another form of this crystal is 2 meV per atom lower, so this one may be unstable to a distortion that this supercell can't hold.", "The remaining notes are on the crystal's structure and ground state.", "In r²SCAN, a gap as narrow as this crystal's is often half the real one, or less."]}, "run_times": {"this_property": ["Our DFT code, r²SCAN single point (5 atoms, 5×5×5 k-mesh): 4 s on 4 vCPUs (AMD EPYC).", "Our DFT code, HSE06 single point (5 atoms, 128 k-points): 9 s on 16 vCPUs (AMD EPYC).", "Our DFT code, HSE06 single point with band energies (5 atoms, 128 k-points, bands at 2 k-points): 20 s on 16 vCPUs (AMD EPYC).", "Our DFT code, r²SCAN single point with band energies (5 atoms, 256 k-points, bands at 4 k-points): 6 s on 4 vCPUs (AMD EPYC).", "Our DFT code, r²SCAN DFPT permittivity and Born charges with their ground state (5 atoms, 5×5×5 k-mesh): 36 s on 4 vCPUs (AMD EPYC).", "Our DFT code, r²SCAN DFPT Γ-point phonons with their ground state (5 atoms, 5×5×5 k-mesh): 2.2 min on 4 vCPUs (AMD EPYC).", "pydefect, finite-size charge corrections, 14 runs: 2 s each on 4 vCPUs (AMD EPYC), summing to 28 s.", "Our DFT code, HSE06 single point of the perfect supercell for the step to the valence-band top (50 atoms, 1 k-point): 27 s on 16 vCPUs (Intel Xeon).", "Our DFT code, HSE06 single point with band edges for the step to the valence-band top (5 atoms, 216 k-points): 9 s on 16 vCPUs (Intel Xeon).", "Its runs, timed or not, include those on the perfect crystal, and the semilocal search for the defect's structures."]}}